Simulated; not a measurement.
{"film": "amorphous InGaZnO₄ of low density (5.24 g/cm³)", "defect": "one added H", "method": "Plane-wave PAW DFT in VASP 6.6.1, with the potentials In_d, Ga_d_GW, Zn, O and H, at 450 eV, in a periodic amorphous cell of about 72 metal atoms, made self-consistent at the one k-point (¼, ¼, ¼). Each run begins with a rough one in PBEsol, which in a charged cell gives a BRMIX warning, as it starts from neutral atoms. Every run is a single point at a structure that r²SCAN relaxed in our DFT code, in a cell that a learned potential had quenched. A defect's structure is a minimum from a search about one site. It needn't be the lowest there, nor its charge the stable one. The cell has one defect for about 100 O, and a uniform background cancels any charge. Its O are matched to the perfect film's by the least movement, which also names any vacant site, and a distance from the defect is from the nearest of that site and its H. r²SCAN and LAK are meta-GGAs, and HSE06 is a screened hybrid. A shift is a core electron's binding energy, as XPS sees it, less its element's mean in the perfect cell. An initial-state shift has no hole, and is that of the depth of r²SCAN's 1s level, for the metals too. A shift with the hole comes from the cost in total energy of taking an electron from one atom's O 1s, In 3d, Ga 2p or Zn 2p shell and out of the cell, while the valence electrons relax, without spin, and the atoms and the other core electrons are held. That cost less the 1s level's depth is set against its mean over eight O, or two atoms of that metal, drawn at random from the perfect cell, and the difference is added to the initial-state shift. A defect's cell is aligned with the perfect one on the levels of the half of the atoms that lie furthest from the defect. The atoms described are any hydroxyl's O, the nearest metal to any H on metal and, where electrons are trapped, the nearby metal or pair of metals whose spheres gain most s electrons in r²SCAN. Beside an H, those must also match the metals that hold the electrons in our DFT code. If that leaves no O or no metal, the most changed one is added, which is that within 4 Å whose 1s level the defect moves most, up or down. In, Ga and Zn count as bonded to O within 2.65, 2.35 and 2.5 Å, and to H within 2.45, 2.2 and 2.25, and H to O within 1.3.", "film's_making": "The film is modelled by 8 cubic, periodic and stoichiometric cells of 168 atoms, with no surface and no hydrogen of their own. A learned potential cooled each from a melt, at 10 K/ps from 1,900 to 700 K, in a swollen box that it then released, which left it less dense, with wider voids. r²SCAN relaxed the cells to zero pressure, though a cube keeps a shear stress of about 1 GPa, and aged them: it put a vacancy (neutral, and +2) or a proton at each O, or a hydride beside each metal atom, relaxed, undid that and relaxed again, and kept any form that was over 0.04 eV lower with no O–O or metal–metal bond. A wider search can still find lower ones. A sputtered or ALD film isn't made so, and its structure may differ.", "known_errors": "An initial-state shift can have the wrong sign beside a defect: in our first 450 or so defects, r²SCAN's hole added 0.4 to 1.0 eV at a hydroxyl, and took 0.3 to 1.0 eV from a metal with trapped electrons, 0.2 ± 0.1 from a hydride's metal and 0.1 ± 0.2 from an O beside a vacancy. Beside a charged defect that was alone, with no free carriers, the shifts would be roughly 0.2 eV higher for each positive charge and lower for each negative one, which can be 100% of them, and that isn't added. The few drawn atoms leave the zero of the shifts with a hole unsure by about 0.04 eV, or 8% of a shift of 0.5 eV. In five defects' cells, a cutoff of 600 eV or four k-points moved r²SCAN's shifts by at most 0.01 eV, or 2% of their mean size. Between gases, such shifts were within about 5% of those of PySCF with all electrons, though each metal had only two or three gases. No larger cell was tried, and no second code has repeated a film.", "lab_check": "Against hydroxyls' measured O 1s shifts in eight crystalline hydroxides and oxyhydroxides, r²SCAN's were 14% (0.16 eV) off on average, mostly too small, which passes our bar of 25%. LAK's and HSE06's were 12% off. In amorphous InGaZnO₄, ZnGa₂O₄ and ZnAl₂O₄, seven separations of O 1s from a metal's line, less the same in that metal's own oxide, were 92% (0.23 eV) off in r²SCAN, which misses that bar, though the sources themselves scatter by 0.1 to 0.3 eV. The shifts of metal–metal bonds in GaSe and InSe had the right sign and were 33% too small, but are too few for a test. No shift at a vacancy or a hydride was checked.", "series": "XPS shifts: added H atoms in amorphous InGaZnO₄ of low density (5.24 g/cm³)", "cell": {"name": "cell 6, site 143", "atoms_with_no_defect": "In24 Ga24 Zn24 O96", "side_Å": 13.49, "film's_density_g/cm³": 5.24}, "charge": "+1", "hydrogen_is": "a hydroxyl", "atoms_within_4_Å_of_the_defect_or_described_below,_by_their_numbers_in_this_cell,_xyz_in_Å": "H 168: 0.00 0.00 0.00; O 133: -0.30 0.35 0.86; O 167: -0.42 -0.61 -2.11; Ga 40: -1.53 -0.80 1.68; Zn 48: 1.35 1.04 2.09; Zn 50: -2.11 -1.45 -1.30; Zn 52: 0.22 2.85 -0.40; O 143: 1.76 2.30 0.62; Ga 37: -1.22 0.97 -2.67; O 89: -0.41 2.47 -2.10; O 110: -0.72 -2.36 2.15; O 101: -2.77 0.48 -1.79; O 151: -2.99 -1.34 0.59; O 87: -1.37 -3.23 -0.78; Ga 25: 0.74 -1.59 -3.15; O 100: -2.15 0.07 3.16; O 93: 3.19 0.42 2.35; O 126: 0.56 1.04 3.81", "atoms": [{"line": "O 1s of atom 133", "is": "a hydroxyl's O", "neighbours_(and_how_many_O_each_metal_has)": "Ga at 1.88 Å (4 O), Zn at 2.17 Å (4 O); H at 0.972 Å", "from_the_defect_Å": 0.97, "in_the_perfect_film": "Ga at 1.83 Å (4 O), Zn at 1.92 Å (3 O), Zn at 2.04 Å (4 O)", "moved_from_there_Å": 0.28, "initial-state_shift_in_r²SCAN_eV": 0.97, "of_which_the_change_from_the_perfect_film_eV": 1.14, "shift_with_the_hole_eV": {"r²SCAN": 1.75, "LAK": 1.86, "HSE06": 1.8}}, {"line": "Ga 2p of atom 40", "is": "the most changed metal within 4 Å", "neighbours": "O at 1.81, 1.82, 1.88 and 1.90 Å; nearest metal Zn at 3.01 Å", "from_the_defect_Å": 2.41, "in_the_perfect_film": "O at 1.83, 1.83, 1.85 and 1.92 Å; nearest metal Zn at 3.02 Å", "moved_from_there_Å": 0.15, "initial-state_shift_in_r²SCAN_eV": 0.13, "of_which_the_change_from_the_perfect_film_eV": 0.26, "shift_with_the_hole_eV": {"r²SCAN": 0.17, "LAK": 0.18, "HSE06": 0.2}}], "other_atoms_within_4_Å": {"columns": "the atom (and its neighbours), its distance from the defect in Å, its initial-state shift in r²SCAN, and the change in that from the perfect film, in eV", "rows": ["O 167 (Ga2Zn) 2.24 0.27 0.14", "Zn 48 (4 O) 2.69 -0.14 0.25", "Zn 50 (5 O) 2.88 0.40 0.12", "Zn 52 (3 O) 2.88 0.69 0.24", "O 143 (InZn3) 2.96 0.10 0.08", "Ga 37 (4 O) 3.09 0.20 0.09", "O 89 (GaZn2) 3.27 0.05 -0.01", "O 110 (InGaZn) 3.27 -0.25 0.07", "O 101 (Ga2Zn) 3.33 0.07 0.05", "O 151 (Ga2Zn2) 3.33 0.75 0.08", "O 87 (InGaZn2) 3.59 0.19 0.05", "Ga 25 (4 O) 3.60 -0.22 0.03", "O 100 (InGaZn) 3.82 0.02 0.18", "O 93 (GaZn2) 3.99 -0.28 0.21", "O 126 (InZn2) 3.99 -0.41 0.17"]}, "initial-state_shifts_in_r²SCAN_of_the_cell's_95_O_other_than_a_hydroxyl's": {"mean_change_from_the_perfect_film_of_the_10_within_4_Å_eV": 0.1, "greatest_eV": {"here": 1.03, "at_the_same_sites_in_the_perfect_film": 1.04}, "number_over_+0.8_eV": {"here": 4, "at_the_same_sites_in_the_perfect_film": 4}}, "rough_addition_to_the_shifts_beside_the_defect_if_it_were_alone,_with_no_background_or_free_carriers,_as_a_point_charge_in_the_film's_calculated_static_permittivity_eV": 0.25, "mean_seconds_for_one_hole_on_16_vCPUs,_with_the_last_two_starting_from_r²SCAN's_orbitals": {"the start in PBEsol": 232, "r²SCAN": 424, "LAK": 553, "HSE06": 2471}, "run_times": ["r²SCAN ground state, with core levels and field gradients, in VASP, 2 runs (168 to 169 atoms): 744 to 827 s each on 16 vCPUs (AMD EPYC).", "single points with a core hole in r²SCAN, then LAK, then HSE06, in VASP, 2 runs (169 atoms): 3,080 to 4,283 s each on 16 vCPUs (AMD EPYC).", "LAK ground state, with core levels and field gradients, in VASP (169 atoms): 1,659 s on 16 vCPUs (Intel Xeon).", "HSE06 ground state, with core levels and field gradients, in VASP (169 atoms): 2,894 s on 16 vCPUs (AMD EPYC)."]}